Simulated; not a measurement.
{"reaction": "GeMe3(NH2) → GeMe2(NH2) + Me", "what": "Loss of Me from aminotrimethylgermane as a radical, in the gas", "ligands": {"Me": "methyl", "NH2": "amido"}, "about": "Each species is calculated as one uncharged molecule in vacuum, in its lowest form found, whatever its form in a real solid, liquid or vapour. Molecules are chosen to fill series, and some have never been made.", "series": ["Loss of Me from MMe3(NH2) as a radical, in the gas", "Loss of X from Ge(NH2)X3 as a radical, in the gas", "Loss of Me from GeMe3Z as a radical, in the gas", "Loss of Me from GeMeₙ(NH2)₄₋ₙ as a radical, in the gas"], "method": {"program": "The DFT code, in Gaussian basis sets, with all electrons and scalar relativity (X2C).", "structures": "Shapes, conformers and spins were searched with the learned potential OrbMol-v2. The lowest few of each spin were then relaxed in PBE0-D3(BJ), which also gave the harmonic vibrations. That used x2c-TZVPPall on C and H, and the energies' basis on other atoms.", "energies": "Single points on those structures, each with a search for lower electronic states, in x2c-TZVPPall (quadruple zeta from K on) with added diffuse functions, and with no counterpoise correction. Open shells are unrestricted, and so is a singlet where that lowers it. Each species has the spin that is lowest in ωB97M-V, which is the main method. ωB97M(2) is a double hybrid.", "CCSD(T)": "On restricted Hartree–Fock orbitals, in x2c-TZVPPall, plus MP2's change on going to x2c-QZVPPall with added diffuse functions. Hf to Hg instead have cc-pwCVTZ-PP and cc-pwCVQZ-PP, with core potentials. The valence is correlated, with any shells just under it, and the rest is frozen. It isn't extrapolated to a complete basis.", "thermal_terms": "An ideal gas at 1 bar, of rigid rotors with PBE0-D3(BJ)'s unscaled harmonic vibrations. The entropy of modes under about 100 cm⁻¹ is damped by Grimme's formula. Only one conformer counts, so entropies and free energies of floppy molecules are rough. All the methods share these terms, and the spin–orbit shift.", "charges_and_bond_orders": "Intrinsic charges and spin populations come from the DFT code's own form of intrinsic atomic orbitals, and bond orders are Wiberg–Mayer indices in similar orbitals.", "spin_orbit_coupling": "Only degenerate radicals' first-order lowering is counted, from their PBE0 orbitals, or for a free atom from the DFT code's built-in PBE atom."}, "check_against_measurements": "On 36 measured main-group bond enthalpies (nearly all to H, halogens or alkyls, and none of them to Ga or In), ωB97M-V is off by a mean of 10 kJ/mol (3.1%), and passes the marks that were set beforehand. Its changes between like molecules are 18% off, and 40 of the 40 clear ones have the right sign. The other methods' mean errors are PBE0-D3(BJ) 4.7% on 39, r²SCAN-D4 5.4% on 39, ωB97M(2) 3.3%, CCSD(T) 3.3% on 38. Cases that the two ωB97M functionals were probably fitted to don't count for those.", "check_of_the_search": "Of 139 random reactions that were searched again, with 2.5 times the effort and other random starts, 0 of 263 species and 2 of 32 saddles came out over 4 kJ/mol lower. The largest fall in a barrier was 41 kJ/mol (13%). The reaction enthalpies moved by a mean of 0.1 kJ/mol (0.04%). That leaves out 1 whose repeat hadn't ended.", "products_less_reactants": {"enthalpy_at_298_K_kJ_per_mol": {"ωB97M-V": 325.7, "PBE0-D3(BJ)": 316.2, "r²SCAN-D4": 297.1, "ωB97M(2)": 333.2, "CCSD(T)": 329.8}, "agreement": "The 5 values agree on its sign. They span 36 kJ/mol, or 11% of ωB97M-V's.", "its_parts_kJ_per_mol": {"ωB97M-V electronic energy": 340.7, "spin–orbit shift": 0.0, "PBE0-D3(BJ) zero-point energy": -19.6, "heating to 298 K": 4.7}, "PBE0-D3(BJ)_entropy_at_298_K_J_per_mol_K": 158, "ωB97M-V_Gibbs_energy_at_1_bar_kJ_per_mol": {"298 K": 279, "500 K": 246, "700 K": 214}, "D3(BJ)_dispersion's_part_of_PBE0's_value_kJ_per_mol": 7.5}, "the_broken_bond_in_PBE0-D3(BJ)": {"ligand": "Me", "distances_Å": {"Ge–C": 1.955}, "bond_order": 0.86, "relaxed_force_constant_N_per_m": 250, "ligand's_intrinsic_charge_e": -0.28, "ligand's_Bader_charge_e": -0.41, "electronic_energy_to_part_the_unrelaxed_fragments_kJ_per_mol": 365, "their_relaxation_afterwards_kJ_per_mol": {"the rest": -1, "the ligand": -34}}, "ceilings_on_the_rate": {"method": "A rough ceiling, as no path was searched: the equilibrium constant, times the rate at which the two products would rejoin if every collision of hard spheres 5 Å across did so, and at most kT/h. A barrier to rejoining, a change of spin or the need to line up makes the real rate lower, perhaps by powers of ten. It's the forward rate alone, in the high-pressure limit, so a small molecule at a reactor's pressure can be far slower, and a surface far faster. The rates aren't checked against measurements, and an error of 10 kJ/mol changes one 8-fold at 300 °C. The methods share their entropies, whose error can be tenfold too, and isn't in the spread.", "200 °C": {"log10_of_the_rate_per_s": {"ωB97M-V": -17.6, "PBE0-D3(BJ)": -16.6, "r²SCAN-D4": -14.5, "ωB97M(2)": -18.5, "CCSD(T)": -18.1}, "spread_across_methods_in_powers_of_ten": 4.0, "in_ωB97M-V": {"set_by": "the products' parting", "ΔH_kJ_per_mol": 326, "log10_of_the_prefactor_of_exp(−ΔH/RT)_per_s": 18.3}}, "300 °C": {"log10_of_the_rate_per_s": {"ωB97M-V": -11.4, "PBE0-D3(BJ)": -10.5, "r²SCAN-D4": -8.8, "ωB97M(2)": -12.1, "CCSD(T)": -11.8}, "spread_across_methods_in_powers_of_ten": 3.3, "in_ωB97M-V": {"set_by": "the products' parting", "ΔH_kJ_per_mol": 325, "log10_of_the_prefactor_of_exp(−ΔH/RT)_per_s": 18.3}}, "400 °C": {"log10_of_the_rate_per_s": {"ωB97M-V": -7.0, "PBE0-D3(BJ)": -6.3, "r²SCAN-D4": -4.8, "ωB97M(2)": -7.6, "CCSD(T)": -7.3}, "spread_across_methods_in_powers_of_ten": 2.8, "in_ωB97M-V": {"set_by": "the products' parting", "ΔH_kJ_per_mol": 325, "log10_of_the_prefactor_of_exp(−ΔH/RT)_per_s": 18.2}}}, "species": [{"species": "GeMe3(NH2)", "name": "aminotrimethylgermane", "formula": "C3H11GeN", "spin": "singlet", "starts_relaxed": {"by the learned potential": 24, "by DFT, until clearly higher": 1}, "in_PBE0-D3(BJ)": {"bonds_to_the_centre": [{"ligand": "Me", "count": 2, "distances_Å": {"Ge–C": 1.944}, "bond_order": 0.9, "relaxed_force_constant_N_per_m": 264, "ligand's_intrinsic_charge_e": -0.25}, {"ligand": "Me", "count": 1, "distances_Å": {"Ge–C": 1.955}, "bond_order": 0.86, "relaxed_force_constant_N_per_m": 250, "ligand's_intrinsic_charge_e": -0.28}, {"ligand": "NH2", "count": 1, "distances_Å": {"Ge–N": 1.85}, "bond_order": 0.88, "relaxed_force_constant_N_per_m": 302, "ligand's_intrinsic_charge_e": -0.35}], "angles_degrees": {"C–Ge–C": [110, 112], "C–Ge–N": [106, 113]}, "centre's_charge_e": {"intrinsic": 1.14, "Bader": 1.76}, "dipole_moment_D": 1.03, "highest_filled_level_eV": -6.87, "orbital_gap_eV": 6.52, "zero_point_energy_kJ_per_mol": 355.6, "entropy_at_298_K_J_per_mol_K": 394, "strongest_harmonic_infrared_bands_[cm⁻¹,km/mol]": [[563, 80], [577, 75], [605, 42], [839, 115], [3143, 43]], "atoms_Å": "Ge 0.000 0.000 0.000; C 0.368 0.158 1.902; H -0.515 -0.117 2.478; H 1.189 -0.502 2.189; H 0.649 1.181 2.154; C 1.587 0.491 -1.031; H 1.862 1.530 -0.842; H 1.399 0.374 -2.099; H 2.430 -0.144 -0.756; C -1.513 1.091 -0.546; H -2.397 0.818 0.029; H -1.299 2.149 -0.385; H -1.728 0.944 -1.606; N -0.520 -1.754 -0.271; H -0.788 -1.961 -1.224; H 0.172 -2.436 0.006"}}, {"species": "GeMe2(NH2)", "name": "amidodimethylgermanium", "formula": "C2H8GeN", "spin": "doublet", "⟨S²⟩_in_ωB97M-V": 0.753, "starts_relaxed": {"by the learned potential": 24, "by DFT, until clearly higher": 1}, "in_PBE0-D3(BJ)": {"bonds_to_the_centre": [{"ligand": "Me", "count": 2, "distances_Å": {"Ge–C": 1.962}, "bond_order": 0.93, "relaxed_force_constant_N_per_m": 234, "ligand's_intrinsic_charge_e": -0.24}, {"ligand": "NH2", "count": 1, "distances_Å": {"Ge–N": 1.85}, "bond_order": 1.01, "relaxed_force_constant_N_per_m": 298, "ligand's_intrinsic_charge_e": -0.3}], "angles_degrees": {"C–Ge–C": [111], "C–Ge–N": [105]}, "centre's_charge_e": {"intrinsic": 0.77, "Bader": 1.24}, "centre's_intrinsic_spin_population": 0.7, "dipole_moment_D": 0.34, "highest_filled_level_eV": -5.02, "orbital_gap_eV": 3.1, "zero_point_energy_kJ_per_mol": 257.9, "entropy_at_298_K_J_per_mol_K": 357, "strongest_harmonic_infrared_bands_[cm⁻¹,km/mol]": [[565, 152], [665, 36], [794, 33], [836, 33], [1577, 32]], "atoms_Å": "Ge 0.000 0.000 0.000; C 0.532 -0.248 1.872; H 0.731 0.729 2.317; H -0.267 -0.740 2.427; H 1.431 -0.860 1.938; C -1.524 1.228 -0.139; H -1.271 2.166 0.361; H -1.758 1.434 -1.183; H -2.403 0.793 0.336; N 1.414 0.888 -0.795; H 1.263 1.161 -1.756; H 2.305 0.414 -0.737"}}, {"species": "Me", "name": "methyl radical", "formula": "CH3", "smiles": "[CH3]", "spin": "doublet", "⟨S²⟩_in_ωB97M-V": 0.753}], "run_times": ["search over shapes, conformers and spins, with the learned potential OrbMol-v2, 3 runs (4 to 16 atoms): 14 to 69 s each on 4 vCPUs (AMD EPYC).", "PBE0-D3(BJ) relaxations and vibrations, in the DFT code (16 atoms): 92 s on 8 vCPUs (AMD EPYC).", "single points in four functionals, with PBE0's charges and bond orders, in the DFT code (16 atoms): 66 s on 8 vCPUs (AMD EPYC).", "PBE0-D3(BJ) relaxations and vibrations, in the DFT code, 2 runs (4 to 12 atoms): 14 to 146 s each on 4 vCPUs (AMD EPYC, Intel Xeon).", "single points in four functionals, with PBE0's charges and bond orders, in the DFT code, 2 runs (4 to 12 atoms): 15 to 91 s each on 4 vCPUs (AMD EPYC).", "CCSD(T) in a triple-zeta basis, and MP2 in a quadruple-zeta one, in the DFT code, 2 runs (12 to 16 atoms): 72 to 108 s each on 16 vCPUs (AMD EPYC).", "CCSD(T) in a triple-zeta basis, and MP2 in a quadruple-zeta one, in the DFT code (4 atoms): 4 s on 4 vCPUs (AMD EPYC).", "PBE0-D3(BJ) single points of the two unrelaxed fragments, in the DFT code (12 atoms): 7 s on 4 vCPUs (AMD EPYC)."]}